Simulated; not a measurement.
{"formula": "RbCdMnBr5", "space_group": "C2/c", "property": "magnetic ground state among collinear orders", "method": {"name": "r²SCAN+U+rVV10 (U = 1.7 eV on Mn)", "program": "dft", "known_error": "On oxides and halides with a U in our tests, it told rightly whether a magnet has a net moment or is an antiferromagnet in 158 of 184, missed measured ordered moments by 0.3 μB on average, and gave an order to 10 of 11 that really have none. Its competing phases and elements may have used any of our builds. Put on one zero, their energies agreed within 0.13 meV per atom in nine of ten, but about one magnetic run in fifty ended in another state."}, "notes": ["The moments are spins alone, and a site's is that within a sphere whose radius is about 0.4 of its atom's shortest bond.", "In our tests on five chlorides and bromides, the gap in r²SCAN with a U was up to 1.5 eV too narrow."], "caution": "Some of these results are doubtful; see the notes after them.", "structure": {"cell": {"a": 9.227, "b": 12.519, "c": 9.769, "beta": 111.11}, "sites": [["Rb", "4e", 0, 0.3525, 0.25], ["Cd", "4a", 0, 0, 0], ["Mn", "4e", 0, 0.685, 0.25], ["Br", "4e", 0, 0.0821, 0.25], ["Br", "8f", 0.1205, 0.2025, 0.6079], ["Br", "8f", 0.1871, 0.4278, 0.9516]], "relaxed_in": "r²SCAN+U+rVV10 (U = 1.7 eV on Mn)", "starting_structure": "a calculated one from the Alexandria database"}, "values": {"magnetic_order": "antiferromagnetic", "kind_of_order_is_decided_in_this_method": true, "net_moment_μB_per_formula_unit": 0.0, "site_moments_μB": {"Mn": [4.42, -4.42]}, "list_of_orders": [{"order": "the ground state's order (spins opposed in all of the Mn–Mn pairs at 5.62 Å and none at 6.73 Å)", "energy_meV_per_magnetic_atom": -1.2}, {"order": "spins opposed in half of the Mn–Mn pairs at 5.62 Å and half at 6.73 Å", "energy_meV_per_magnetic_atom": -1.0}, {"order": "spins opposed in none of the Mn–Mn pairs at 5.62 Å and all at 6.73 Å", "energy_meV_per_magnetic_atom": -0.8}, {"order": "spins opposed in all of the Mn–Mn pairs at 5.62 Å and half at 6.73 Å", "energy_meV_per_magnetic_atom": -0.8}, {"order": "parallel spins", "energy_meV_per_magnetic_atom": 0}]}, "ground_state": {"method": "r²SCAN+U+rVV10", "program": "dft", "energy_above_hull_meV_per_atom": 60}, "notes_on_the_results": {"notes": ["By their coarse meshes of k-points, the list's energies can be several meV off.", "Spins are opposed in all of the Mn–Mn pairs at 5.62 Å and in none at 6.73 Å. The spins form alternating (100) layers, 4.3 Å apart.", "This is the lowest state found from nine collinear starts. The list's distances and energies, per Mn, are from rougher runs with fewer k-points, on the structure relaxed from parallel spins. With the full k-points, and relaxed only where that promised a gain, this state lies 1.2 meV per Mn below parallel spins. Relaxing this order promised next to no gain, so its structure is the one to which the parallel start relaxed. The list leaves out further states, from −0.7 up."]}}